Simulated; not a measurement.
{"formula": "BaNi2As4", "space_group": "Immm", "property": "plasma frequency and Fermi velocity", "method": {"name": "r²SCAN", "program": "The DFT code and BoltzTraP2 26.3.1", "known_error": "In our tests on 28 metals, its plasma frequencies missed the measured ones by 13% in the median and were mostly too high, most of all in the magnets Fe and FeSn, at 1.7 and 2.6 times the measured."}, "notes": ["BoltzTraP2 interpolated the bands from 591 irreducible k-points. The sums over the Fermi surface are at 300 K, without spin–orbit coupling. The plasma frequency is Drude's, unscreened. All electrons are taken to have one mean free path λ, which isn't calculated. Correlations that make electrons heavier are left out."], "values": {"plasma_frequency_eV": 2.94, "rms_fermi_velocity_1e5_m_per_s": 5.1, "resistivity_times_mean_free_path_1e-16_ohm_m2": 30.1, "lowest_plasma_frequency_eV": 2.38, "highest_plasma_frequency_eV": 3.66, "resistivity_times_mean_free_path_along_best_axis_1e-16_ohm_m2": 19.7, "resistivity_times_mean_free_path_along_worst_axis_1e-16_ohm_m2": 46.6}, "structure": {"cell": {"a": 6.068, "b": 6.785, "c": 7.157}, "sites": [["Ba", "2a", 0, 0, 0], ["Ni", "4f", 0.2199, 0.5, 0], ["As", "4h", 0, 0.233, 0.5], ["As", "4j", 0.5, 0, 0.2439]], "relaxed_in": "r²SCAN", "starting_structure": "a calculated one from the Alexandria database"}, "ground_state": {"method": "r²SCAN", "program": "dft", "energy_above_hull_meV_per_atom": 53, "magnetic_order": "none"}, "notes_on_the_results": {"notes": ["The plasma frequency is 3.66 eV along b, 2.62 along c and 2.38 along a, with a root mean square of 2.94. On their own k-mesh, these sums have 0.27 states per eV and atom at the Fermi level.", "The resistivity times λ is 19.7 × 10⁻¹⁶ Ω m² along b, 36.3 along c and 46.6 along a, with a harmonic mean of 30.1."]}, "run_times": {"this_property": ["r²SCAN single point with band energies (7 atoms, 288 k-points, bands at 89 k-points): 22 s on 4 vCPUs (Intel Xeon).", "r²SCAN single point with band energies, 4 runs (7 atoms, 288 k-points): from 8 s (bands at 320 k-points) to 21 s (bands at 591 k-points) on 16 vCPUs, summing to 64 s.", "BoltzTraP2, band interpolation and Boltzmann transport, 3 runs (7 atoms, 4 bands): from 4 s (89 irreducible k-points) to 5 s (591 irreducible k-points) on 4 vCPUs (Intel Xeon), summing to 13 s.", "Together these used 19 vCPU-minutes."]}}